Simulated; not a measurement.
{"formula": "TlDyS2", "space_group": "R-3m", "property": "Seebeck coefficient against doping and temperature", "of": {"carriers": "electrons"}, "method": {"name": "Boltzmann equation at a constant relaxation time, on r²SCAN's bands with spin–orbit coupling and without rVV10", "program": "VASP 6.6.1 and BoltzTraP2 26.3.1", "known_error": "In our only tests with gaps over 1 eV in r²SCAN, on three oxides and TiCoSb, whose gaps reach 2.2 eV, it fell short of all 14 measured coefficients, typically by a third."}, "notes": ["The bands are VASP's, with its own PAW files, since our DFT code can't give spin–orbit coupling with the PAW files that we made to hold 4f in the core. So their gap without the coupling can differ from the ground state's.", "BoltzTraP2 interpolated the bands from 164 k-points that symmetry leaves distinct, and misses further points near the edges by about 1 meV.", "Each mass is that of one parabolic band with as many electrons and the same conductivity or Seebeck coefficient.", "The values without an axis are for grains of all orientations side by side.", "While one sign of carrier conducts, the coefficient depends on how the relaxation time changes with energy, and not on its length. The second set of values has scattering in proportion to the density of states, which in doped crystals missed measurements by more, nearly always falling short, and sometimes had the wrong sign.", "Doping only moves the Fermi level in the static crystal's bands, which is crude at 10²¹ per cm³. Phonon drag and polarons are left out, and whether the crystal can be so doped or so heated isn't calculated.", "The remaining notes are on the crystal's structure and ground state.", "Dy is calculated as trivalent, with its 4f electrons held in the core, so their moment and levels are left out. Its PAW file is pslibrary's, regenerated with an added f projector that was set by agreement with VASP.", "The gap in r²SCAN+rVV10 is typically 20 to 30% too narrow, by our tests.", "With spin–orbit coupling a gap in r²SCAN+rVV10 is usually too narrow, so it needn't be nearer the real one than the gap without.", "The ground state's values with spin–orbit coupling are our DFT code's without it, plus the changes that VASP finds in r²SCAN, since our DFT code can't add it with our PAW files that hold 4f electrons in the core."], "caution": "Some of these results are doubtful; see the notes after them.", "structure": {"cell": {"a": 3.984, "c": 22.374}, "sites": [["Tl", "3a", 0, 0, 0], ["Dy", "3b", 0, 0, 0.5], ["S", "6c", 0, 0, 0.2333]], "relaxed_in": "r²SCAN+rVV10", "starting_structure": "a calculated one from the Materials Project"}, "values": {"net_doping_per_cm3": [1e+18, 1e+19, 1e+20, 1e+21], "seebeck_coefficient_microvolt_per_K": {"300 K": [-624, -426, -231, -69], "600 K": [-705, -507, -310, -131], "900 K": [-759, -561, -364, -179]}, "seebeck_coefficient_with_scattering_by_density_of_states_microvolt_per_K": {"300 K": [-590, -392, -202, -45], "600 K": [-663, -465, -268, -81], "900 K": [-702, -505, -307, -117]}, "seebeck_coefficient_by_axis_microvolt_per_K": {"a": {"300 K": [-634, -436, -240, -76], "600 K": [-719, -521, -324, -145], "900 K": [-778, -580, -383, -198]}, "c": {"300 K": [-613, -415, -221, -59], "600 K": [-686, -488, -290, -106], "900 K": [-726, -528, -330, -139]}}, "conductivity_over_relaxation_time_1e18_per_ohm_m_s": {"300 K": [0.025, 0.25, 2.5, 27], "600 K": [0.026, 0.26, 2.6, 26], "900 K": [0.025, 0.25, 2.5, 25]}, "conductivity_over_relaxation_time_by_axis_1e18_per_ohm_m_s": {"a": {"300 K": [0.02, 0.2, 2.1, 25], "600 K": [0.023, 0.23, 2.3, 25], "900 K": [0.024, 0.24, 2.4, 25]}, "c": {"300 K": [0.035, 0.35, 3.5, 33], "600 K": [0.033, 0.33, 3.3, 29], "900 K": [0.028, 0.28, 2.8, 24]}}, "undoped_seebeck_coefficient_microvolt_per_K": {"900 K": 406}, "undoped_seebeck_coefficient_with_scattering_by_density_of_states_microvolt_per_K": {"900 K": 899}, "undoped_seebeck_coefficient_by_axis_microvolt_per_K": {"a": {"900 K": 222}, "c": {"900 K": 573}}, "undoped_conductivity_over_relaxation_time_1e18_per_ohm_m_s": {"900 K": 0.00031}, "undoped_conductivity_over_relaxation_time_by_axis_1e18_per_ohm_m_s": {"a": {"900 K": 0.00022}, "c": {"900 K": 0.00049}}, "undoped_carriers_of_each_sign_per_cm3": {"900 K": 3400000000000000.0}, "fermi_level_above_the_conduction_band_bottom_eV": {"300 K": [-0.12, -0.06, 0.0, 0.14], "600 K": [-0.3, -0.18, -0.05, 0.12], "900 K": [-0.49, -0.31, -0.13, 0.09]}, "conductivity_mass_in_electron_masses": {"300 K": [1.1, 1.1, 1.1, 1.0], "600 K": [1.1, 1.1, 1.1, 1.1], "900 K": [1.1, 1.1, 1.1, 1.1]}, "seebeck_mass_in_electron_masses": {"300 K": [2.8, 2.7, 2.7, 2.4], "600 K": [2.6, 2.6, 2.6, 2.5], "900 K": [2.6, 2.6, 2.6, 2.7]}, "highest_power_factor_over_relaxation_time_1e10_W_per_m_K2_s": {"300 K": 16, "600 K": 45, "900 K": 79}, "doping_at_that_power_factor_per_cm3": {"300 K": 3e+20, "600 K": 1e+21, "900 K": 1e+21}, "seebeck_coefficient_at_that_power_factor_microvolt_per_K": {"300 K": -138, "600 K": -131, "900 K": -179}, "gap_of_these_bands_eV": 1.66}, "ground_state": {"method": "r²SCAN+rVV10", "program": "our DFT code", "energy_above_hull_meV_per_atom": 0, "magnetic_order_without_4f_moments": "none"}, "notes_on_the_results": {"notes": ["The bands have a gap of 1.66 eV, against a gap of 1.78 eV without spin–orbit coupling. The 4f electrons of Dy are held in the core. That leaves out their moments, which would scatter the carriers, and their levels, which may lie in the gap and trap them.", "Within 0.3 eV of their bottom, the conduction bands have minima at the zone-boundary point k = (0, 0.5, 1) (3 valleys) and at the zone-boundary point k = (0, 0.5, 1) (3 valleys, 0.28 eV higher). Here k is in the reciprocal axes of the conventional cell. Valleys with a barrier of under 15 meV between them count as one.", "The undoped values hang on the gap, and the coefficient above all on the assumption that electrons and holes have the same relaxation time. At 900 K they hold only for a perfect crystal, since a real one's defects can outnumber so few carriers. At 900 K the coefficient can be tens of μV/K off, since the sums count no state over 18 kT from the Fermi level. At 300 and 600 K the gap is too wide for the sums to give them.", "The highest power factor is sought among the dopings of 10¹⁷ to 10²¹ per cm³ that give the coefficient the carriers' own sign, and leave the Fermi level within 0.5 eV of the gap. At 600 and 900 K it is still rising at one of those limits.", "The remaining notes are on the crystal's structure and ground state.", "The ground state's band edges weren't searched for again with spin–orbit coupling, so its gap with that may be too wide."]}, "run_times": {"this_property": ["VASP, r²SCAN single point, 2 runs (4 atoms): 20 s (49 k-points, light settings) and 31 s (242 k-points) on 4 vCPUs.", "VASP, r²SCAN single point with band energies (4 atoms, 100 k-points, bands at 137 k-points): 79 s on 4 vCPUs (Intel Xeon).", "VASP, r²SCAN+SOC single point with band energies, 3 runs (4 atoms, 100 k-points): from 6.2 min (bands at 27 k-points) to 16 min (bands at 127 k-points) on 4 vCPUs (AMD EPYC), summing to 29 min.", "BoltzTraP2, band interpolation and Boltzmann transport (4 atoms, 5 bands, 164 irreducible k-points): 5 s on 4 vCPUs (AMD EPYC).", "BoltzTraP2, band interpolation and search for valleys (4 atoms, 5 bands, 164 irreducible k-points): 3 s on 4 vCPUs (AMD EPYC).", "Together these used 2.1 vCPU-hours."]}}